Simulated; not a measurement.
{"formula": "NaCrSi2O6", "space_group": "C2/c", "property": "relaxed structure and ground state", "method": {"name": "optB88-vdW", "program": "VASP 6.6.1", "in_general": "The crystal is relaxed with density functional theory in VASP, a plane-wave PAW code, using optB88-vdW, a nonlocal van der Waals functional, with spin. DFT starts from a learned potential's guess (PET-MAD or PET-OMat) where that lies near the starting structure, and from the starting structure too where the guess goes far. A few collinear magnetic orders are tried wherever a moment survives, and the relaxation keeps the starting symmetry unless such an order lowers it. All this is at 0 K, for perfectly ordered crystals, without zero-point energy, spin–orbit coupling or a Hubbard U. VASP gives the energies, forces and stresses, and our own optimiser moves the atoms and the cell, with the stress corrected for the finite cutoff.", "caveats": ["This functional's exchange is a GGA's, which makes a magnetic insulator's gap far too narrow, or closes it. In our test rev-vdW-DF2 gave NiCl₂ 1.0 eV, where HSE06 gave 4.2."]}, "notes": ["This functional's exchange is a GGA's, which makes a magnetic insulator's gap far too narrow, or closes it. In our test rev-vdW-DF2 gave NiCl₂ 1.0 eV, where HSE06 gave 4.2."], "values": {"volume_Å3_per_atom": 10.64, "density_g_per_cm3": 3.55, "formation_energy_eV_per_atom": -2.679, "band_gap_eV": 2.21, "least_direct_gap_eV": 2.21, "magnetic_order": "antiferromagnetic", "net_spin_moment_μB_per_formula_unit": 0.0, "largest_atomic_spin_moment_μB": 2.35}, "structure": {"cell": {"a": 9.648, "b": 8.727, "c": 5.293, "beta": 107.35}, "sites": [["Na", "4e", 0, 0.1994, 0.25], ["Cr", "4e", 0, 0.5917, 0.25], ["Si", "8f", 0.2073, 0.0924, 0.7668], ["O", "8f", 0.1138, 0.4191, 0.1371], ["O", "8f", 0.1393, 0.2605, 0.6924], ["O", "8f", 0.1456, 0.0119, 0.9938]], "relaxed_in": "optB88-vdW", "starting_structure": "a measured one from the Crystallography Open Database", "before_relaxation": {"space_group": "C2/c", "cell": {"a": 9.572, "b": 8.709, "c": 5.268, "beta": 107.5}, "sites": [["Na", "4e", 0, 0.2001, 0.25], ["Cr", "4e", 0, 0.5923, 0.25], ["Si", "8f", 0.2074, 0.0918, 0.7657], ["O", "8f", 0.1137, 0.4216, 0.1366], ["O", "8f", 0.1395, 0.2589, 0.6967], ["O", "8f", 0.1471, 0.0095, 0.9908]]}}, "measured": ["Measured at an unlisted temperature: a = 9.572 Å, b = 8.709 Å, c = 5.268 Å and β = 107.50° (Origlieri et al., American Mineralogist 88, 1025, 2003; COD 9003044). The relaxed volume is 1.6% larger. In the measured cell, the relaxed fractional coordinates put every atom within 0.04 Å of its measured place."], "notes_on_the_results": {"notes": ["Relaxed NaCrSi₂O₆: space group C2/c, 20 atoms in the primitive cell, 10.64 Å³ per atom, 3.55 g/cm³", "Neighbours: Na has 8 O (6 at 2.37 to 2.44 and 2 at 2.76 Å). Cr has 6 O (2 at 1.95, 2 at 2.02 and 2 at 2.06 Å) [CrO₆ octahedron, angles 81 to 97°]. Si has 4 O (1 at 1.61, 2 at 1.65 and 1 at 1.66 Å) [SiO₄ tetrahedron, angles 106 to 116°]. O1 has 1 Si at 1.65 Å, 2 Cr at 2.02 and 2.06 Å and 1 Na at 2.37 Å. O2 has 1 Si at 1.61 Å, 1 Cr at 1.95 Å (Si–O–Cr 145°) and 1 Na at 2.39 Å. O3 has 2 Si at 1.65 and 1.66 Å (139° apart) and 2 Na at 2.44 and 2.76 Å. The shortest Na–Si distance is 3.02 Å, Cr–Cr 3.09 Å, Si–Si 3.10 Å, Cr–Si 3.20 Å and Na–Cr 3.21 Å.", "Formation energy: −2.679 eV per atom, from bcc Na (space group Im-3m), antiferromagnetic bcc Cr (space group Im-3m), Si (space group Fd-3m) and O₂ molecules.", "Magnetism: antiferromagnetic, with no net moment. Spins are opposed in all of the Cr–Cr pairs at 3.09 Å. The spins form alternating (001) layers, 2.5 Å apart. The moments within atomic spheres, whose radii are about 0.4 of each atom's shortest bond and so grow with it, are Cr ±2.35 μB.", "This is the lowest state found from 11 collinear starts. On the structure relaxed from parallel spins, rougher runs with fewer k-points give the states these energies in meV per Cr, by the share of Cr–Cr pairs that are opposed: this order (all at 3.10 Å and all at 5.49 Å), −2.8; half at 3.10 Å and half at 5.49 Å, −1.6; all at 3.10 Å and half at 5.49 Å, −1.4; all at 3.10 Å and none at 5.49 Å, −1.1; parallel, 0. With each relaxed and with the full k-points, this state lies 3.9 meV per Cr below parallel spins. The list leaves out further states, from +0.3 up.", "Band gap (optB88-vdW): 2.21 eV, direct, at a point near k = (0.06, 0, 0.43). Here k is in the reciprocal axes of the conventional cell."]}, "run_times": {"this_calculation": ["VASP, optB88-vdW single point, 17 runs: from 23 s (20 atoms, 24 k-points, light settings) to 3.3 min (40 atoms, 12 k-points, spin-polarised, light settings) on 32 vCPUs, summing to 31 min.", "The learned potential PET-OMat, finite-difference Hessian to precondition DFT's relaxation, 2 runs (20 atoms): 8 to 9 s each on 4 vCPUs (Intel Xeon).", "VASP, optB88-vdW relaxation, 2 runs (20 atoms, spin-polarised): 2.5 min (24 k-points, 4 steps) and 3.7 min (30 k-points, 3 steps) on 32 vCPUs (AMD EPYC).", "VASP, optB88-vdW single point with band energies (20 atoms, 96 k-points, bands at 192 k-points, spin-polarised): 9.8 min on 32 vCPUs (AMD EPYC).", "Together these used 25 vCPU-hours."]}}